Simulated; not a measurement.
{"formula": "Cu2CdGeSe3S", "space_group": "Cm", "property": "point defect", "of": {"defect": "Mg on Cu's site"}, "method": {"name": "r²SCAN supercell at one k-point, searched from several starting structures in PBEsol, corrected for its size, and set against HSE06's band edges", "program": "VASP 6.6.1, with our DFT code for the band edges and the permittivity, and pydefect 0.10.1 for the correction"}, "notes": ["Charges from +1 to −1 were calculated, in a supercell of 48 atoms whose images lie 10.5 Å apart. There, at one mean-value k-point, away from Γ, VASP relaxed eight defect structures with PBEsol, and then, with r²SCAN, the best at each charge that the defect held. A relaxation stops, often at its first step in the second functional, once it is predicted to gain under 4 meV more in the first or 8 meV in the second, and that gain is counted. One that runs out of steps may have up to 50 meV left. The size correction (after Kumagai and Oba) uses a static permittivity of 11.6 to 12.0 by axis, from our DFT code's perturbation theory with r²SCAN. That functional gives this crystal a direct gap of only 0.30 eV, so the permittivity is a rough one, from a coarse k-mesh that avoids the points of high symmetry.", "Only the nearest neighbours are listed, so longer bonds may be left out.", "The remaining notes are on the crystal's structure and ground state.", "r²SCAN puts Cu's and Ag's filled d levels too high, so such a compound's gap is typically 0.6 to 1.1 eV too narrow, and can close."], "caution": "Some of these results are doubtful; see the notes after them.", "structure": {"cell": {"a": 8.054, "b": 8.074, "c": 6.76, "beta": 126.05}, "sites": [["Cu", "4b", 0, 0.2356, 0], ["Cd", "2a", 0.4869, 0, 0.4781], ["Ge", "2a", 0.9993, 0, 0.4831], ["Se", "2a", 0.6307, 0, 0.2102], ["Se", "4b", 0.1311, 0.2315, 0.757], ["S", "2a", 0.0929, 0, 0.2239]], "relaxed_in": "r²SCAN", "starting_structure": "a calculated one from the Open Quantum Materials Database"}, "values": {"host_band_gap_eV": 1.02, "stable_charges": [1, 0], "transition_levels": [{"charges": "+1/0", "above_valence_band_eV": 1.01, "below_conduction_band_eV": 0.01, "kind": "shallow donor"}], "formation_energy_with_fermi_level_at_valence_band_top_eV": {"+1": 0.06, "0": 1.06}, "formation_energy_with_fermi_level_in_mid_gap_eV": 0.56, "growth_for_these_energies": {"favours_the_defect": "most", "chemical_potentials_from_elements_at_0_K_eV": {"Mg": -2.67, "Cu": -0.2}, "in_equilibrium_with": ["the phases into which the crystal would decompose, in its place", "elemental Ge", "solid GeSe₂ from the Materials Project", "solid Cu₅Ge₂S₇ (structure by analogy)", "solid Cu₅Ge₂Se₇ (structure by analogy)", "solid Mg₂GeS₄ from the Materials Project"]}}, "ground_state": {"method": "r²SCAN", "program": "our DFT code", "energy_above_hull_meV_per_atom": 9, "magnetic_order": "none"}, "notes_on_the_results": {"notes": ["Aligned by the mean electrostatic potential, HSE06's valence-band top lies 0.56 eV below r²SCAN's, and its conduction-band bottom 0.15 eV above r²SCAN's, whose gap is 0.31 eV with the supercell's settings. Unless it is said below, a deep level stays put while those edges move, so its depth changes by that edge's shift.", "The level (+1/0) is shallow: no deeper state of its electron was found by a search that began in PBEsol, and a hydrogen-like model with a calculated band mass of 0.1 free-electron masses binds it by roughly 0.01 eV.", "At a charge of +1, it has 1 S at 2.43 Å and 3 Se at 2.54 Å, where Cu had 1 S at 2.27 Å and 3 Se at 2.42 Å.", "These energies put the crystal 9 meV per atom above its competing phases of other formulas, which is within the functional's error, so it is taken as level with them, which narrows the chemical potentials' range or fixes them.", "At a charge of −1 the extra electrons spread widely from each of the search's usual starting structures that settled in PBEsol, whose conduction band lies too low. So three distorted starting structures were relaxed again at a k-point where that band lies 0.26 eV higher. None gave a settled structure with those electrons localised in the gap. A DX centre isn't ruled out."], "on_the_method": {"known_error": "Twenty donors' levels were 0.15 eV from measured ones on average, but the seven deeper than 0.1 eV were 0.4 off and the worst 1.4; formation energies were 0.5 eV off for Schottky and Frenkel pairs, nearly all in halides, and a like calculation of neutral oxygen vacancies was 0.8 eV off."}}, "run_times": {"this_property": ["Our DFT code, r²SCAN single point (8 atoms, 60 k-points): 16 s on 4 vCPUs (Intel Xeon Platinum 8175M).", "Our DFT code, HSE06 single point with band energies (8 atoms, 80 k-points, bands at 1 k-point): 80 s on 16 vCPUs (AMD EPYC).", "Our DFT code, r²SCAN single point with band energies (8 atoms, 5×5×5 k-mesh, bands at 4 k-points): 15 s on 4 vCPUs (AMD EPYC).", "Our DFT code, r²SCAN DFPT permittivity and Born charges with their ground state (8 atoms, 48 k-points): 2.5 min on 16 vCPUs (AMD EPYC).", "Our DFT code, r²SCAN DFPT Γ-point phonons with their ground state (8 atoms, 48 k-points): 15 min on 16 vCPUs (AMD EPYC).", "pydefect, finite-size charge corrections, 7 runs: 2 s each on 4 vCPUs (AMD EPYC), summing to 14 s.", "Its runs, timed or not, include those on the perfect crystal, and any on an element, but not those behind its hull of competing phases."]}}